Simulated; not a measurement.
{"material": "amorphous SiO₂/largely crystalline HfO₂ with an oxide layer of 50% Lu and 50% Pa", "family": "dipole layers between amorphous silica and largely crystalline hafnia", "design": {"dopant": "Lu", "codopant": "Pa", "share": 50}, "added_cations_1e14_per_cm2": {"Lu": 3.63, "Pa": 3.63}, "method": "Learned potentials made this structure. NEP89 quenched the two films, and PET-MAD relaxed them, and then, with every mass set to 25 u, melted the middle of the stack at 5000 K, held it at 3200 K for 4.5 ps, cooled it to 1400 K in 9 ps and then to 100 K, and relaxed it. r²SCAN at 500 eV (PAW, Γ point, dipole correction) then relaxed it for up to 12 steps, towards 0.12 eV/Å. Atoms tagged 0 stayed where the potentials put them, and those tagged 2 moved as one body. The undoped stacks' and crystalline oxides' values were calculated beforehand in the DFT code, with the same PAW files. A threshold shift is the vacuum step of a blank, which is the same stack with a layer of HfO₂, less this stack's.", "check_against_measurements": "This method missed its check: for six elements, differences between mean shifts were 0.32 V off, where 0.25 was allowed and predicting no change gives 0.44. That supports a large change's direction, and not its size. The other quantities are unchecked. No measured shift was compared for Lu. No measured shift was compared for Pa.", "limits": "There is no silicon channel, gate metal or fixed charge, and the layer was put at the interface by hand. The potentials have no explicit long-range electrostatics. PET-MAD's energies favour large dipoles more than r²SCAN's do, so it probably exaggerates differences between layers. The slab's free faces can set its gap. The melt's height is fixed by an assumed volume for each oxide, which the added thickness mostly repeats.", "note": "This is one small glass. Its step scatters from glass to glass by 0.6 to 1.2 V, depending on the layer, so only the mean of many is a prediction. A state's shares are as the DFT code divides it among the atoms, and another division would give other shares.", "zero_of_the_shifts": "The blank only adds HfO₂ to HfO₂, which should shift nothing, yet its vacuum step lies 0.26 ± 0.05 V from that of the stack with no layer, for an unknown cause. So the zero of these shifts is unsure by about that much, and those from the blank were mostly more negative than the measured ones.", "threshold_shift_of_all_cells_V": {"mean": 0.011, "standard_error": 0.061, "cells": 128, "mean_from_the_stack_with_no_layer": 0.276}, "r2SCAN": {"vacuum_step_hafnia_less_silica_eV": -2.251, "slab_gap_eV": 3.014, "highest_filled_state_shares": {"O": 0.89, "Si": 0.03, "Hf": 0.0, "Pa": 0.0, "Lu": 0.07}, "lowest_empty_state_shares": {"O": 0.13, "Si": 0.0, "Hf": 0.02, "Pa": 0.85, "Lu": 0.0}, "threshold_shift_V": 0.307, "largest_force_left_eV_per_angstrom": 0.256, "dopants": {"Lu": {"effective_coordination_number": 4.75, "oxygen_bond_angstrom": 2.182, "share_of_its_oxygens_on_Si": 0.74, "share_of_its_oxygens_on_Hf": 0.11}, "Pa": {"effective_coordination_number": 5.54, "oxygen_bond_angstrom": 2.188, "share_of_its_oxygens_on_Si": 0.26, "share_of_its_oxygens_on_Hf": 0.61}}, "Si_O_Si_bridges": 41, "oxygens_on_one_Si": 14, "O_O_bonds": 0}, "structure_from_the_learned_potentials": {"cell_angstrom": [10.5, 10.5, 30.0], "elements": "O O O O O Si Si O Si Si Si Si O O O O O O Si O O O Si O Si Si O Si Si O O O O O O Si O O O O Si O O O O Si Si Si O O O Si Si Si O O O O O O O Si O O O Si O O Si Si O O Hf Hf O Hf Hf O Hf O O O O O Hf O O O O Hf O O Hf Hf Hf Hf Hf O Hf O O Hf Hf O O O O O O O O Hf O O Hf O Hf O O O O O Hf O O Hf O O O O O Hf O O O O Hf O Hf O O O Hf O O Pa O O O Pa O O O O O Lu O O O Pa O O Lu O Lu Pa Lu O", "tags": "111000101010110100111100010011000101110011101011010100111101110001110000212121122211121111122121111122212111222222222221211111122122211121121222111111111111111111111111", "positions_angstrom": [[7.75, 0.462, 10.5], [1.311, 7.718, 10.106], [9.375, 2.513, 14.346], [3.056, 2.138, 5.58], [9.836, 2.84, 7.873], [6.588, 8.017, 8.83], [8.392, 5.498, 15.207], [6.633, 6.939, 7.626], [2.814, 8.205, 9.686], [5.746, 5.693, 7.138], [6.893, 3.632, 11.173], [9.728, 3.36, 6.319], [9.988, 9.768, 10.585], [0.631, 1.489, 18.58], [7.892, 8.933, 8.675], [1.799, 0.315, 11.916], [4.562, 0.267, 6.748], [6.863, 2.815, 7.813], [6.59, 6.641, 11.693], [9.968, 1.354, 12.27], [8.422, 3.908, 10.804], [6.43, 7.261, 10.22], [1.737, 2.535, 6.414], [1.404, 1.349, 7.49], [3.181, 6.99, 6.993], [0.952, 6.137, 10.268], [0.522, 5.616, 8.822], [4.098, 9.515, 7.614], [9.516, 6.705, 12.697], [5.495, 7.359, 12.662], [2.936, 9.624, 8.766], [5.341, 8.984, 8.503], [10.031, 4.957, 6.444], [8.039, 7.137, 12.211], [1.696, 6.51, 6.592], [0.412, 0.503, 11.184], [3.588, 8.094, 11.116], [1.312, 3.821, 12.808], [3.284, 7.019, 8.628], [5.412, 4.876, 8.499], [5.4, 4.72, 15.532], [0.544, 1.63, 9.989], [6.297, 5.057, 11.733], [1.871, 3.975, 7.182], [3.671, 3.351, 12.176], [6.883, 3.196, 6.218], [2.633, 4.554, 12.132], [9.354, 0.973, 13.802], [3.531, 8.483, 6.491], [7.02, 2.424, 12.28], [0.426, 2.668, 5.458], [3.833, 7.406, 12.597], [5.512, 3.273, 8.613], [0.095, 1.511, 8.446], [5.498, 0.739, 17.111], [8.482, 7.082, 15.66], [2.152, 5.141, 10.68], [7.294, 9.662, 18.737], [6.562, 4.777, 6.089], [5.679, 0.074, 12.007], [10.343, 7.775, 13.473], [8.723, 10.072, 9.545], [9.449, 0.382, 8.348], [4.343, 6.039, 6.413], [8.344, 2.953, 5.61], [7.067, 0.817, 11.953], [5.797, 2.969, 10.151], [3.154, 5.965, 12.822], [0.892, 5.282, 7.284], [4.426, 1.811, 6.371], [4.299, 2.592, 7.794], [5.72, 2.302, 5.523], [7.344, 1.747, 24.112], [9.121, 5.506, 19.338], [2.092, 0.604, 24.531], [0.344, 8.02, 20.39], [3.844, 1.754, 24.112], [9.182, 4.668, 16.338], [0.313, 2.662, 20.391], [2.089, 5.857, 24.539], [0.341, 3.007, 22.533], [9.092, 8.297, 24.481], [0.421, 9.45, 18.897], [4.009, 0.718, 14.41], [3.798, 2.813, 20.414], [5.596, 0.603, 24.535], [1.692, 4.318, 17.084], [4.67, 3.336, 15.184], [2.051, 1.569, 20.671], [7.376, 2.911, 20.481], [5.591, 7.387, 17.591], [0.339, 5.532, 22.725], [3.839, 7.007, 24.109], [2.136, 0.146, 19.101], [9.092, 9.665, 23.002], [5.443, 0.137, 19.017], [7.443, 8.254, 20.404], [3.75, 4.186, 18.963], [7.378, 8.258, 16.932], [9.09, 6.871, 20.804], [9.089, 5.855, 24.542], [0.341, 1.75, 24.112], [5.593, 9.668, 23.006], [5.664, 9.417, 20.84], [5.591, 5.859, 24.538], [2.12, 9.365, 20.841], [5.543, 6.913, 20.453], [1.979, 4.103, 20.754], [7.344, 0.282, 22.714], [5.591, 3.046, 24.486], [9.092, 3.042, 24.494], [2.091, 9.671, 23.003], [2.088, 8.298, 24.475], [0.341, 8.258, 22.522], [7.342, 7.004, 24.111], [0.341, 0.285, 22.716], [9.091, 4.414, 23.02], [7.351, 3.005, 22.533], [5.588, 8.3, 24.481], [3.859, 9.318, 18.901], [3.842, 8.259, 22.523], [9.146, 1.656, 17.066], [1.922, 5.289, 18.96], [7.756, 6.979, 18.671], [2.058, 6.819, 20.61], [9.34, 0.21, 18.451], [9.193, 5.384, 13.721], [7.346, 8.254, 22.525], [3.84, 5.532, 22.726], [1.86, 7.854, 16.127], [3.845, 0.285, 22.719], [5.592, 4.42, 23.017], [2.093, 3.045, 24.486], [9.084, 9.405, 20.798], [0.274, 6.606, 18.823], [9.136, 4.119, 20.96], [0.34, 7.006, 24.108], [8.927, 1.642, 20.013], [3.711, 7.956, 20.414], [9.09, 0.598, 24.532], [1.851, 2.213, 15.297], [7.343, 5.531, 22.725], [2.089, 4.418, 23.015], [3.843, 3.007, 22.53], [9.064, 9.363, 16.916], [0.156, 2.992, 16.588], [5.788, 4.525, 17.104], [7.479, 4.279, 19.035], [10.302, 5.974, 11.444], [3.8, 7.823, 16.383], [10.279, 10.489, 14.615], [0.057, 4.025, 18.912], [5.561, 4.116, 20.889], [4.41, 6.017, 15.469], [3.594, 8.4, 13.856], [10.448, 8.581, 15.386], [5.977, 8.832, 15.636], [7.904, 0.296, 13.326], [3.748, 1.479, 18.86], [5.562, 5.529, 18.857], [3.394, 6.702, 18.477], [5.805, 1.667, 20.253], [9.737, 3.594, 12.434], [2.592, 0.08, 17.023], [2.619, 1.836, 13.167], [3.749, 1.676, 16.319], [5.316, 9.69, 13.821], [6.858, 5.072, 14.863]]}, "structure_after_r2SCAN": {"cell_angstrom": [10.5, 10.5, 30.0], "elements": "O O O O O Si Si O Si Si Si Si O O O O O O Si O O O Si O Si Si O Si Si O O O O O O Si O O O O Si O O O O Si Si Si O O O Si Si Si O O O O O O O Si O O O Si O O Si Si O O Hf Hf O Hf Hf O Hf O O O O O Hf O O O O Hf O O Hf Hf Hf Hf Hf O Hf O O Hf Hf O O O O O O O O Hf O O Hf O Hf O O O O O Hf O O Hf O O O O O Hf O O O O Hf O Hf O O O Hf O O Pa O O O Pa O O O O O Lu O O O Pa O O Lu O Lu Pa Lu O", "tags": "111000101010110100111100010011000101110011101011010100111101110001110000212121122211121111122121111122212111222222222221211111122122211121121222111111111111111111111111", "positions_angstrom": [[7.729, 0.349, 10.532], [1.364, 7.662, 10.195], [9.428, 2.34, 14.257], [3.056, 2.138, 5.58], [9.836, 2.84, 7.873], [6.588, 8.017, 8.83], [8.18, 4.991, 15.026], [6.633, 6.939, 7.626], [2.828, 8.197, 9.683], [5.746, 5.693, 7.138], [6.998, 3.568, 11.11], [9.728, 3.36, 6.319], [10.042, 9.699, 10.51], [0.405, 0.932, 18.298], [7.892, 8.933, 8.675], [1.881, 0.25, 11.826], [4.562, 0.267, 6.748], [6.863, 2.815, 7.813], [6.677, 6.576, 11.649], [9.964, 1.157, 12.213], [8.522, 3.81, 10.703], [6.478, 7.26, 10.221], [1.737, 2.535, 6.414], [1.404, 1.349, 7.49], [3.181, 6.99, 6.993], [0.978, 6.079, 10.266], [0.522, 5.616, 8.822], [4.098, 9.515, 7.614], [9.517, 6.447, 12.747], [5.565, 7.282, 12.627], [2.936, 9.624, 8.766], [5.341, 8.984, 8.503], [10.031, 4.957, 6.444], [8.117, 7.044, 12.206], [1.696, 6.51, 6.592], [0.48, 0.411, 11.128], [3.684, 8.062, 11.073], [1.501, 3.621, 12.685], [3.284, 7.019, 8.628], [5.412, 4.876, 8.499], [5.14, 4.113, 15.146], [0.532, 1.623, 10.001], [6.407, 4.997, 11.665], [1.871, 3.975, 7.182], [3.794, 3.223, 11.753], [6.883, 3.196, 6.218], [2.736, 4.384, 11.89], [9.338, 0.793, 13.713], [3.531, 8.483, 6.491], [7.129, 2.386, 12.25], [0.426, 2.668, 5.458], [3.894, 7.246, 12.477], [5.512, 3.273, 8.613], [0.095, 1.511, 8.446], [5.357, 0.404, 16.922], [8.088, 6.57, 15.378], [2.15, 5.01, 10.517], [7.065, 9.091, 18.475], [6.562, 4.777, 6.089], [5.567, 0.177, 12.068], [10.349, 7.421, 13.649], [8.739, 10.043, 9.533], [9.449, 0.382, 8.348], [4.343, 6.039, 6.413], [8.344, 2.953, 5.61], [7.025, 0.785, 11.943], [5.888, 2.909, 10.12], [3.275, 5.783, 12.576], [0.892, 5.282, 7.284], [4.426, 1.811, 6.371], [4.299, 2.592, 7.794], [5.72, 2.302, 5.523], [7.105, 1.154, 23.797], [8.894, 4.938, 18.977], [1.852, 0.011, 24.216], [0.108, 7.454, 20.073], [3.604, 1.161, 23.796], [8.982, 4.276, 16.244], [0.083, 2.086, 20.103], [1.849, 5.265, 24.224], [0.102, 2.414, 22.218], [8.852, 7.704, 24.166], [0.164, 8.879, 18.564], [3.945, 0.302, 14.408], [3.539, 2.198, 20.139], [5.357, 0.011, 24.22], [1.417, 3.946, 16.812], [4.392, 2.845, 14.511], [1.802, 0.992, 20.384], [7.139, 2.356, 20.168], [5.527, 6.474, 17.072], [0.099, 4.94, 22.41], [3.6, 6.415, 23.794], [1.888, -0.456, 18.755], [8.852, 9.072, 22.687], [5.231, -0.431, 18.742], [7.213, 7.636, 20.102], [3.469, 3.518, 18.66], [7.199, 7.706, 16.712], [8.866, 6.27, 20.489], [8.85, 5.263, 24.227], [0.101, 1.157, 23.797], [5.353, 9.076, 22.691], [5.385, 8.829, 20.538], [5.352, 5.267, 24.223], [1.926, 8.78, 20.492], [5.378, 6.334, 20.046], [1.735, 3.532, 20.482], [7.104, -0.311, 22.399], [5.351, 2.453, 24.171], [8.853, 2.449, 24.179], [1.851, 9.078, 22.688], [1.849, 7.706, 24.16], [0.101, 7.666, 22.207], [7.102, 6.412, 23.796], [0.101, -0.307, 22.401], [8.852, 3.822, 22.704], [7.111, 2.412, 22.218], [5.348, 7.707, 24.166], [3.703, 8.676, 18.491], [3.603, 7.667, 22.208], [8.896, 1.215, 16.855], [1.712, 4.755, 18.7], [7.59, 6.457, 18.376], [1.847, 6.257, 20.282], [9.094, -0.274, 18.164], [9.09, 5.023, 13.584], [7.107, 7.661, 22.21], [3.601, 4.939, 22.411], [1.787, 7.288, 16.079], [3.605, -0.307, 22.404], [5.352, 3.827, 22.702], [1.854, 2.452, 24.171], [8.86, 8.813, 20.508], [0.053, 6.042, 18.531], [8.876, 3.556, 20.632], [0.1, 6.414, 23.793], [8.678, 1.076, 19.755], [3.55, 7.369, 20.07], [8.851, 0.006, 24.217], [1.813, 1.852, 15.223], [7.104, 4.939, 22.41], [1.849, 3.825, 22.7], [3.604, 2.414, 22.214], [8.856, 8.884, 16.615], [-0.043, 2.55, 16.351], [5.226, 3.651, 16.725], [7.211, 3.711, 18.676], [10.376, 5.828, 11.48], [3.73, 7.288, 16.092], [10.249, 10.335, 14.566], [-0.151, 3.451, 18.627], [5.318, 3.551, 20.547], [4.235, 5.474, 15.094], [3.584, 8.105, 13.818], [10.605, 8.477, 15.401], [5.693, 8.501, 15.656], [7.848, 0.178, 13.3], [3.52, 0.838, 18.625], [5.289, 4.836, 18.479], [3.328, 6.049, 18.258], [5.58, 1.093, 19.986], [9.904, 3.392, 12.246], [2.325, -0.417, 16.74], [2.973, 1.757, 13.003], [3.595, 1.292, 16.211], [5.367, 9.452, 13.755], [6.701, 4.397, 14.688]]}, "run_times": ["melt and quench of 2 cells with the learned potential PET-MAD, 64 runs (168 atoms): 2,762 to 5,632 s each on 4 vCPUs (AMD EPYC, Intel Xeon).", "r²SCAN relaxation, 128 runs (168 atoms): 359 to 2,607 s each on 16 vCPUs (AMD EPYC, Intel Xeon).", "HSE06 single point, 4 runs (168 atoms): 468 to 1,078 s each on 16 vCPUs (AMD EPYC, Intel Xeon)."]}